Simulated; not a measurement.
{"formula": "Bi2In3S7", "space_group": "Cmc2_1", "property": "orbital make-up of the electronic states", "method": {"name": "r²SCAN+rVV10, with Löwdin's projections of the states", "program": "our DFT code", "known_error": "In our tests on 61 crystals, our DFT code and VASP agreed within 0.05 eV on a centre and 1 point on a share nine times in ten, but another choice of orbitals often changes a share by 10 to 60% of itself, and typically moves a centre by 0.1 eV, or by 0.3 for an early metal's d and 0.7 for a metal's p."}, "notes": ["Our DFT code projects the states on free atoms' orbitals, made orthogonal by Löwdin's method, and our own script averages over energy, so counts and shares are approximate.", "A shell's centre is the mean energy of the middle 80% of its filled states, over all its element's atoms, and its marks are the means around their 10% and 90% points. Its count includes its share of the bonds, so a formally empty shell has one too.", "Energies are from the Fermi level, and states are counted down to −17 eV. A shell may have gaps between its marks, so its centre is a mean and needn't be a level. Weight in a distant band can pull a mark far out, and the centre too.", "Densities of states are of both spins, and are converged to about 5%, except beside narrow peaks and in dips. Those at the Fermi level are averaged over about 0.1 eV, so beside a steep edge they take in its tail.", "The rest of the states lies in shells that aren't named, such as most elements' outer s, or in no orbital, as between the atoms.", "These states are calculated without spin–orbit coupling, which would split Bi 6p and In 5p."], "values": {"filled_shells": {"Bi 6s": {"electrons_per_atom": 1.9, "centre_eV": -11.46, "lower_mark_eV": -15.1, "upper_mark_eV": -4.2}, "Bi 6p": {"electrons_per_atom": 2.2, "centre_eV": null, "lower_mark_eV": null, "upper_mark_eV": -3.2}, "In 5s": {"electrons_per_atom": 1.1, "centre_eV": -7.01, "lower_mark_eV": -13.4, "upper_mark_eV": -1.6}, "In 5p": {"electrons_per_atom": 1.5, "centre_eV": null, "lower_mark_eV": null, "upper_mark_eV": -3.3}, "S 3p": {"electrons_per_atom": 4.6, "centre_eV": -4.08, "lower_mark_eV": -6.8, "upper_mark_eV": -2.4}}, "states_at_the_fermi_level_per_eV_per_atom": 0.29, "mean_states_per_eV_per_atom_in_ranges_from_the_fermi_level": {"−1.5 to 0 eV": 0.056, "−0.3 to 0 eV": 0.2, "0 to 0.3 eV": 0.4, "0 to 1.5 eV": 0.46}, "shares_at_the_fermi_level_percent": {"In 5s": 35, "S 3p": 33, "Bi 6p": 12, "In 5p": 7, "the rest": 12}, "states_at_the_fermi_level_per_eV_per_atom_of_its_element": {"Bi 6s": 0.005, "Bi 6p": 0.22, "In 5s": 0.41, "In 5p": 0.086, "S 3p": 0.17}}, "structure": {"cell": {"a": 24.156, "b": 6.8, "c": 7.163}, "sites": [["Bi", "8b", 0.1071, 0.2455, 0], ["In", "4a", 0, 0.2125, 0.4785], ["In", "8b", 0.1979, 0.2468, 0.4298], ["S", "4a", 0, 0.1252, 0.8241], ["S", "8b", 0.0865, 0.3797, 0.3722], ["S", "8b", 0.1591, 0.0526, 0.7179], ["S", "8b", 0.2094, 0.3998, 0.0768]], "relaxed_in": "r²SCAN+rVV10", "starting_structure": "a calculated one from the Alexandria database"}, "ground_state": {"method": "r²SCAN+rVV10", "program": "our DFT code", "energy_above_hull_meV_per_atom": 125, "magnetic_order": "none"}, "notes_on_the_results": {"notes": ["Part of Bi 6p lies far down, among the s bands, which pull its lower mark down to −13.0 eV, and can pull its centre too, which comes out at −5.73 eV, so neither is given as a value.", "Part of In 5p lies far down, among the s bands, which pull its lower mark down to −14.8 eV, and can pull its centre too, which comes out at −7.55 eV, so neither is given as a value.", "Within 1.5 eV of the Fermi level the density of states, per eV and atom and averaged over about 0.1 eV, is highest (0.56) at +1.00 eV. Unaveraged, it is under 0.002, as in a gap or a very light band, from about −1.78 to −0.78 eV.", "The remaining notes are on the crystal's structure and ground state.", "The ground state's Fermi level lies about 0.8 eV above a gap of about 1.0 eV, with 2 electrons between them for every 24 atoms."]}, "run_times": {"this_property": ["Our DFT code, r²SCAN+rVV10 single point with density of states (24 atoms, 180 k-points, 900-point k-mesh for the density of states): 5.8 min on 16 vCPUs (Intel Xeon)."]}}